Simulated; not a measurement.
{"formula": "Ca2InGe", "space_group": "Amm2", "property": "electric field gradients and quadrupole couplings", "method": {"name": "r²SCAN", "program": "dft", "known_error": "In our tests on 74 crystals, 83 quadrupole couplings of various elements lay typically 10% from the measured ones, and within 25% four times in five, though small ones can be far off."}, "notes": ["The gradients are for atoms at rest. Vzz is the tensor's principal value of largest size. A coupling is the size of eQVzz/h, for the isotope's tabulated quadrupole moment Q (Stone, IAEA, INDC(NDS)-0833, 2021). A site's number counts its element's sites in the structure's order.", "Spin–orbit coupling is left out, which can move the gradients at and beside In. In our tests it moved some heavy elements' by next to nothing, and Bi's in Bi₂Se₃ by over half."], "caution": "Some of these results are doubtful; see the notes after them.", "values": {"sites": {"Ca1": {"Vzz_1e21_V_per_m2": 0.37, "asymmetry": 0.23, "isotope": "43Ca", "quadrupole_coupling_size_MHz": 0.367, "highest_NQR_line_MHz": 0.078}, "Ca2": {"Vzz_1e21_V_per_m2": 1.18, "asymmetry": 0.41, "isotope": "43Ca", "quadrupole_coupling_size_MHz": 1.17, "highest_NQR_line_MHz": 0.246}, "In": {"Vzz_1e21_V_per_m2": -5.64, "asymmetry": 0.14, "Vzz_axis": "along c", "isotope": "115In", "quadrupole_coupling_size_MHz": 105, "highest_NQR_line_MHz": 17.5}, "Ge": {"Vzz_1e21_V_per_m2": -4.04, "asymmetry": 0.65, "isotope": "73Ge", "quadrupole_coupling_size_MHz": 19.1, "highest_NQR_line_MHz": 3.08}}}, "structure": {"cell": {"a": 4.319, "b": 4.548, "c": 11.336}, "sites": [["Ca", "2a", 0, 0, 0], ["Ca", "2b", 0.5, 0, 0.2796], ["In", "2a", 0, 0, 0.709], ["Ge", "2b", 0.5, 0, 0.5581]], "relaxed_in": "r²SCAN", "starting_structure": "a calculated one from the Open Quantum Materials Database"}, "ground_state": {"method": "r²SCAN", "program": "dft", "energy_above_hull_meV_per_atom": 18, "magnetic_order": "none"}, "notes_on_the_results": {"notes": ["By Löwdin's projections, In's p orbital along the axis of Vzz holds 0.90 electrons, and the two across it 0.81 each on average. These counts move charge from anions to cations, so they compare only between sites with like neighbours, and to about 0.03 electron. In our tests an imbalance of under 0.2 electron followed the gradient poorly.", "At Ca1, Ca2 and Ge, a coarser mesh of k-points may change the gradient by up to a quarter, or by 0.04 × 10²¹ V/m² where it is small."]}, "run_times": {"this_property": ["r²SCAN single point with electric field gradients, 2 runs (4 atoms): 18 s (3,600 k-points) and 37 s (9,600 k-points) on 16 vCPUs (AMD EPYC).", "r²SCAN single point (4 atoms, 1,944 k-points): 53 s on 4 vCPUs (AMD EPYC).", "Together these used 18 vCPU-minutes."]}}